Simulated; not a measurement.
{"formula": "CaCu2F6", "space_group": "C2/m", "property": "refractive index and optical absorption", "method": {"name": "r²SCAN by independent particles, moved to HSE06's gap, without excitons, local fields, phonons or spin–orbit coupling", "program": "dft", "known_error": "We have no test on magnets, and in our tests on 54 other crystals with direct gaps over 1.2 eV, it missed the refractive index measured below the gap by 3% on average."}, "notes": ["The onsets share the error of HSE06's gap. In our tests on 44 magnetic insulators of 3d metals, HSE06 missed the measured gap, mostly an edge of absorption, by 0.7 eV on average, and was usually too wide.", "The remaining notes are on the crystal's structure and ground state.", "r²SCAN can choose the wrong magnetic order, or give one to a crystal that really has none."], "caution": "Some of these results are doubtful; see the notes after them.", "structure": {"cell": {"a": 10.627, "b": 3.816, "c": 7.186, "beta": 123.77}, "sites": [["Ca", "2a", 0, 0, 0], ["Cu", "4i", 0.175, 0, 0.6083], ["F", "4i", -0.0009, 0, 0.6863], ["F", "4i", 0.2949, 0, 0.3909], ["F", "4i", 0.3513, 0, 0.899]], "relaxed_in": "r²SCAN", "starting_structure": "a calculated one from the Alexandria database"}, "values": {"refractive_index_at_long_wavelengths": 1.49, "electronic_permittivity": 2.21, "refractive_index_at_589_nm": 1.5, "refractive_index_at_589_nm_by_polarisation": {"at 25° from a": 1.42, "at 59° from c": 1.49, "along b": 1.58}, "birefringence_at_long_wavelengths": 0.139, "birefringence_at_589_nm": 0.157, "abbe_number": 50, "onset_of_direct_absorption_at_1_per_μm_eV": 5.03, "onset_above_band_gap_eV": 0.05, "onset_of_direct_absorption_at_10_per_μm_eV": 5.52, "direct_absorption_at_589_nm_per_μm": 0, "efficiency_of_an_ideal_solar_cell_0.5_μm_thick_by_direct_absorption_percent": 0.0}, "ground_state": {"method": "r²SCAN", "program": "dft", "energy_above_hull_meV_per_atom": 48, "magnetic_order": "antiferromagnetic"}, "notes_on_the_results": {"notes": ["Every transition is moved up by 3.36 eV, which makes the least direct gap 5.03 eV, as in HSE06. The band gap in HSE06 is 4.98 eV, and without phonons nothing is absorbed between the two.", "The transition across r²SCAN's least direct gap is forbidden or nearly so: its Kane energy 2|p|²/m is under 0.01 eV. No transition at that point up to 3.0 eV higher has a mean Kane energy of 1 eV.", "The polarisations' onsets lie close together: their spread, from where one reaches 1 per μm to where all do, is 0.06 eV.", "Up to 12 eV, the mean ε₂, smoothed, has 6 peaks, of which the lowest in energy and the most prominent are 0.29 at 5.2 eV, 1.1 at 5.6 eV, 2.0 at 6.4 eV and 1.1 at 9.2 eV.", "The shift exceeds the gap that it corrects, so the strength of the absorption near the edge is uncertain. Where that absorption is strong, the index is uncertain too, even at long wavelengths. In a magnet one shift for all transitions is crude, and those within an ion's own shell, which colour many such crystals, are missing.", "The remaining notes are on the crystal's structure and ground state.", "Without a U, the gap in r²SCAN of a compound with moments on an open d shell can be several times too narrow."]}, "run_times": {"this_property": ["HSE06 single point with band energies (18 atoms, 36 k-points, bands at 9 k-points, spin-polarised): 81 s on 16 vCPUs (AMD EPYC).", "r²SCAN single point with independent-particle optics, 2 runs (18 atoms, 180 k-points, spin-polarised): 46 s (1 k-point for the optics, 36 empty bands) and 13 min (63 empty bands) on 16 vCPUs (AMD EPYC).", "Together these used 4.2 vCPU-hours."]}}